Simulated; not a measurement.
{"formula": "Na2MgMn2O6", "space_group": "R-3", "property": "effective masses", "method": {"name": "r²SCAN+U without spin–orbit coupling or phonons, as the bare bands' conductivity masses, averaged over each edge's carriers at 300 K", "program": "The DFT code and BoltzTraP2 26.3.1"}, "notes": ["A carrier's mass is the harmonic mean over directions.", "The distance to the next band is the least at one k-point, among the states within 0.1 eV of the edge.", "A density-of-states mass is that of one band with both spins which would hold as many carriers.", "The moments are held in their order, which a real crystal may have lost at 300 K. Another order, even of nearly the same energy, can halve or double a heavy mass.", "Values are capped at 50 mₑ. A heavier mass is only rough, and the interpolation's noise can make it far too light.", "These masses can depend strongly on the U, and with the same U two codes differed by a quarter in one of our tests. Real carriers in such a crystal may hop as small polarons, which are left out.", "Coordinates of k are in the reciprocal axes of the conventional cell.", "The remaining notes are on the crystal's structure and ground state.", "In our tests on oxides, the gap in r²SCAN with a U missed measured ones by 0.5 eV on average, and was about as often too wide as too narrow.", "r²SCAN+U can choose the wrong magnetic order, or give one to a crystal that really has none."], "caution": "Some of these results are doubtful; see the notes after them.", "structure": {"cell": {"a": 5, "c": 16.612}, "sites": [["Na", "6c", 0, 0, 0.1657], ["Mg", "3a", 0, 0, 0], ["Mn", "6c", 0, 0, 0.3374], ["O", "18f", 0.0076, 0.3563, 0.9382]], "relaxed_in": "r²SCAN+U (U = 1.7 eV on Mn)", "starting_structure": "a calculated one, made by putting other elements into a structure from the Materials Project or the Crystallography Open Database and relaxing it with the learned potential PET-OMat"}, "values": {"electron_mass_mₑ": 3.2, "electron_masses_by_direction_mₑ": {"in the ab plane": 2.1, "along c": "over 50"}, "electron_density_of_states_mass_mₑ": 6.2, "effective_density_of_conduction_states_at_300_K_per_cm3": 3.9e+20, "conduction_bottom_at": "near k = (0.7, −0.34, 0.03)", "distance_to_the_next_conduction_band_of_its_spin_eV": 0.29, "distance_to_the_conduction_bottom_of_the_other_spin_eV": 0.83, "hole_mass_mₑ": 10, "hole_masses_by_direction_mₑ": {"in the ab plane": 8.7, "along c": 17}, "hole_density_of_states_mass_mₑ": 10, "effective_density_of_valence_states_at_300_K_per_cm3": 8.3e+20, "valence_top_at": "zone-boundary point k = (0.5, 0, 0.5)", "distance_to_the_next_valence_band_of_its_spin_eV": 0.0, "distance_to_the_valence_top_of_the_other_spin_eV": 0.25}, "ground_state": {"method": "r²SCAN+U", "program": "dft", "energy_above_hull_meV_per_atom": 35, "magnetic_order": "ferromagnetic", "kind_of_order_is_decided_in_this_method": false}, "notes_on_the_results": {"notes": ["Electrons, whose edge lies at a point near k = (0.7, −0.34, 0.03): 2.15 mₑ in the ab plane and 50 along c, with a harmonic mean of 3.15. Their density-of-states mass, that of one band with both spins which would hold as many carriers as all their valleys do, is 6.24 mₑ. At the edge's own wavevector, the next band of its spin lies 0.48 eV higher. Among the states within 0.1 eV of the edge, that vertical distance falls to about 0.29 eV. The other spin's edge lies about 0.83 eV higher.", "HSE06 puts the valence top at Γ, so the holes' masses may differ from these.", "The remaining notes are on the crystal's structure and ground state.", "The crystal lies 35 meV per atom above another structure of this formula, one built by analogy with a form of Na₂MgPt₂O₆, in space group C2/m.", "The magnetic order is undecided, since the lowest states are too close to rank with confidence.", "The gap depends on the order: in r²SCAN+U and on the same k-points, another state, with opposed spins and no net moment, has a gap that is 0.06 eV wider."], "on_the_method": {"known_error": "We have no test on magnets or on bands as narrow as its electrons' and holes', whose masses depend strongly on the functional and the U, and whose real carriers often hop as small polarons."}}, "run_times": {"this_property": ["r²SCAN+U single point with band energies, 6 runs (11 atoms, 400 k-points, spin-polarised): from 10 s (bands at 1 k-point) to 30 s (bands at 27 k-points) on 16 vCPUs (Intel Xeon), summing to 2.0 min.", "BoltzTraP2, band interpolation and Boltzmann transport (11 atoms, 7 bands, 349 irreducible k-points): 14 s on 4 vCPUs (AMD EPYC).", "Together these used 32 vCPU-minutes."]}}